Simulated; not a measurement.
{"material": "amorphous La₀.₈Si₀.₂O₀.₉₇N₀.₄₂ on Si", "family": "amorphous insulators on silicon, germanium and other cubic channels", "design": {"channel": "Si", "host": "La", "guest": "Si", "share": 0.2, "nitrogen": 0.3}, "what": "one periodic stack of amorphous La₀.₈Si₀.₂O₀.₉₇N₀.₄₂ and Si(001), with two interfaces", "formula": "La37N23O55Si97", "method": "A stack is periodic, with two abrupt interfaces on Si(001), and has no native oxide, interlayer, hydrogen or fixed charge. The insulator has just enough extra anions to take the electrons of the faces' cut bonds. The insulator was melted and quenched between the faces by the learned potential PET-MAD, with every mass set to 25 u, under restraints that keep the channel whole, its back bonds free of anions, the anions apart and the film unpolarised. Then r²SCAN relaxed it for up to about eight steps at one k-point, with the channel's inner planes held, and lined up the two sides by the potentials at their atoms. The insulator's edges are medians over 6 cells of the glass alone, which PET-MAD quenched and r²SCAN relaxed. They are from PBE0 with 1/ε∞ of exact exchange, in one snapshot of PET-MAD's zero-point and 300 K vibrations. The channel's edges are HSE06's at r²SCAN's lattice, with the valence edge raised as spin–orbit coupling raises r²SCAN's. The code is our DFT code, but for the channel's lattice and spin–orbit shift and the glass's ε∞, which are VASP's.", "check_against_measurements": {"summary": "This method failed its check, against internal photoemission from one group on 12 channels and photoemission from seven groups on silicon. Between channels, a change in the insulator's conduction edge over the channel's valence edge was 0.68 eV off (root mean square), where 0.5 was allowed and predicting no change gives 0.70. A change of insulator was 0.69 eV off for electrons, against 0.64, and 0.87 for holes, against 0.92. Without silica, both were about twice as far off as predicting no change. Against internal photoemission, the conduction edges of insulators other than silica lay 0.5 eV too low on silicon, on average, and 0.5 eV too high on germanium. Barriers for holes were 0.7 eV too high on average, and Al₂O₃'s and HfO₂'s on silicon 0.9 to 2.3 eV too high. Nine of the alloy channels weren't compared, SiGe among them. The channel's gap, which the barrier for electrons subtracts, is unchecked, as are the density, the permittivity and the bonds.", "properties": {}}, "caveats": ["The potential feels no long-range field, and it sets where the ions near the interface end up, and so the interface's dipole. Melting eight pairs again in r²SCAN moved their mean barriers by up to 0.7 eV, and the standard errors leave that out.", "A stack has a gap if r²SCAN gives it over 0.3 eV at its one k-point. The others are averaged in, and the mean is unsound if they are the majority.", "By our own rule, a cell is partly crystallised if its cations' strongest Bragg peak is over half a perfect crystal's. Glassy ones have 0.15 to 0.4 of it, and some lie between.", "The hybrid's gaps of these glasses can miss those of real films by about 2 eV either way. Silica's is 9.9 eV against a measured 8.9 (Afanas'ev and Stesmans, 2000)."], "against_photoemission": "This very pair wasn't compared. In the check's AlLaO₃ on Si, the insulator's conduction edge over the channel's valence edge is within 0.1 eV of one group's measured value, and the barrier for holes is 0.36 eV above what follows from that group's gap of the insulator. In the check's LaLuO₃ on Si, the insulator's conduction edge over the channel's valence edge is 0.12 eV below one group's measured value, and the barrier for holes is 0.21 eV above what follows from that group's gap of the insulator. In the check's LaScO₃ on Si, the insulator's conduction edge over the channel's valence edge is 0.18 eV below one group's measured value, and the barrier for holes is within 0.1 eV of what follows from that group's gap of the insulator. Nitrogen moves the valence edge, and this design may miss by another amount.", "this_stack": {"electron_barrier_ev": null, "hole_barrier_ev": null, "r2scan_gap_at_one_k_point_ev": 0.12}, "mean_of_all_stacks": {"electron_barrier_ev": null, "hole_barrier_ev": null, "percent_with_a_gap": 30.0}, "partly_crystallised": false, "strongest_bragg_peak_of_the_cations": 0.352, "mean_atom_of_the_channel_faces": {"bonds_to_insulator_anions": 1.875, "bonds_to_insulator_cations": 0.062, "bonds_along_the_face": 0.125, "share_with_under_four_bonds": 0.0}, "largest_force_left_ev_angstrom": 0.174, "quench_ps": 13.8, "structure_from_learned_potential": {"lattice_angstrom": [[10.88, 0.0, 0.0], [0.0, 10.88, 0.0], [0.0, 0.0, 32.098]], "sites_fractional": [["Si", 0.9812, 0.9818, 0.4293], ["Si", 0.2633, 0.2423, 0.4279], ["Si", 0.0156, 0.5264, 0.4268], ["Si", 0.2187, 0.724, 0.4207], ["Si", 0.5159, 0.0172, 0.432], ["Si", 0.727, 0.2167, 0.4283], ["Si", 0.4677, 0.4572, 0.4222], ["Si", 0.7909, 0.7633, 0.4244], ["Si", 0.118, 0.3649, 0.3874], ["Si", 0.3798, 0.1169, 0.3831], ["Si", 0.1214, 0.8796, 0.383], ["Si", 0.368, 0.6136, 0.3806], ["Si", 0.6267, 0.3652, 0.3841], ["Si", 0.8703, 0.1164, 0.3837], ["Si", 0.628, 0.874, 0.3844], ["Si", 0.8825, 0.6233, 0.3792], ["Si", 0.9952, 0.2461, 0.3415], ["Si", 0.2505, 0.9989, 0.3401], ["Si", 0.0026, 0.7536, 0.3383], ["Si", 0.2403, 0.4893, 0.3398], ["Si", 0.4998, 0.2464, 0.3397], ["Si", 0.7482, 0.9976, 0.3395], ["Si", 0.4993, 0.7472, 0.341], ["Si", 0.7478, 0.4975, 0.3404], ["Si", 0.125, 0.125, 0.2966], ["Si", 0.375, 0.375, 0.2966], ["Si", 0.125, 0.625, 0.2966], ["Si", 0.375, 0.875, 0.2966], ["Si", 0.625, 0.125, 0.2966], ["Si", 0.875, 0.375, 0.2966], ["Si", 0.625, 0.625, 0.2966], ["Si", 0.875, 0.875, 0.2966], ["Si", 0.0, 0.0, 0.2542], ["Si", 0.25, 0.25, 0.2542], ["Si", 0.0, 0.5, 0.2542], ["Si", 0.25, 0.75, 0.2542], ["Si", 0.5, 0.0, 0.2542], ["Si", 0.75, 0.25, 0.2542], ["Si", 0.5, 0.5, 0.2542], ["Si", 0.75, 0.75, 0.2542], ["Si", 0.125, 0.375, 0.2118], ["Si", 0.375, 0.125, 0.2118], ["Si", 0.125, 0.875, 0.2118], ["Si", 0.375, 0.625, 0.2118], ["Si", 0.625, 0.375, 0.2118], ["Si", 0.875, 0.125, 0.2118], ["Si", 0.625, 0.875, 0.2118], ["Si", 0.875, 0.625, 0.2118], ["Si", 0.0, 0.25, 0.1695], ["Si", 0.25, 0.0, 0.1695], ["Si", 0.0, 0.75, 0.1695], ["Si", 0.25, 0.5, 0.1695], ["Si", 0.5, 0.25, 0.1695], ["Si", 0.75, 0.0, 0.1695], ["Si", 0.5, 0.75, 0.1695], ["Si", 0.75, 0.5, 0.1695], ["Si", 0.125, 0.125, 0.1271], ["Si", 0.375, 0.375, 0.1271], ["Si", 0.125, 0.625, 0.1271], ["Si", 0.375, 0.875, 0.1271], ["Si", 0.625, 0.125, 0.1271], ["Si", 0.875, 0.375, 0.1271], ["Si", 0.625, 0.625, 0.1271], ["Si", 0.875, 0.875, 0.1271], ["Si", 1.0, 0.0023, 0.0861], ["Si", 0.253, 0.2489, 0.0847], ["Si", 0.0034, 0.4988, 0.0839], ["Si", 0.2501, 0.7502, 0.084], ["Si", 0.4987, 0.0068, 0.0831], ["Si", 0.7475, 0.2519, 0.0828], ["Si", 0.5001, 0.5012, 0.0847], ["Si", 0.7509, 0.7522, 0.0857], ["Si", 0.1372, 0.3787, 0.0417], ["Si", 0.3815, 0.1391, 0.0383], ["Si", 0.1296, 0.8851, 0.0438], ["Si", 0.3774, 0.6267, 0.0414], ["Si", 0.6197, 0.3783, 0.0396], ["Si", 0.8794, 0.1258, 0.0425], ["Si", 0.6362, 0.8877, 0.0438], ["Si", 0.878, 0.6285, 0.0437], ["Si", 0.0233, 0.2357, 0.0023], ["Si", 0.235, 0.0276, 0.9991], ["Si", 0.9872, 0.7747, 0.004], ["Si", 0.2975, 0.4641, 0.9987], ["Si", 0.4636, 0.303, 0.9917], ["Si", 0.7767, 0.9884, 0.9965], ["Si", 0.5225, 0.75, 0.0048], ["Si", 0.7289, 0.5307, 0.0018], ["La", 0.7111, 0.596, 0.6145], ["La", 0.6913, 0.2295, 0.7941], ["O", 0.8859, 0.584, 0.6529], ["N", 0.8244, 0.4285, 0.7787], ["La", 0.9984, 0.3266, 0.821], ["La", 0.0374, 0.7771, 0.8373], ["O", 0.3136, 0.9204, 0.6272], ["O", 0.6116, 0.883, 0.8822], ["N", 0.0142, 0.0561, 0.4751], ["O", 0.511, 0.5199, 0.4664], ["La", 0.5056, 0.0537, 0.9179], ["N", 0.9152, 0.0977, 0.6224], ["N", 0.0517, 0.7358, 0.9571], ["O", 0.3241, 0.3813, 0.5346], ["O", 0.7194, 0.0616, 0.957], ["O", 0.0122, 0.5291, 0.7323], ["Si", 0.3418, 0.8726, 0.5007], ["N", 0.8965, 0.3522, 0.5541], ["O", 0.624, 0.6396, 0.9925], ["Si", 0.7642, 0.8134, 0.7613], ["O", 0.0396, 0.8526, 0.6263], ["N", 0.8157, 0.908, 0.7209], ["O", 0.353, 0.3596, 0.6569], ["O", 0.3599, 0.1707, 0.7277], ["La", 0.008, 0.2921, 0.4968], ["Si", 0.9486, 0.1639, 0.6691], ["O", 0.8496, 0.6005, 0.5601], ["La", 0.3596, 0.5747, 0.6782], ["La", 0.3835, 0.4426, 0.8779], ["La", 0.813, 0.403, 0.7002], ["La", 0.1373, 0.0549, 0.6138], ["O", 0.1047, 0.1484, 0.5445], ["O", 0.6468, 0.6136, 0.848], ["La", 0.5079, 0.9864, 0.6054], ["O", 0.8892, 0.3667, 0.882], ["La", 0.2768, 0.7385, 0.9276], ["N", 0.0835, 0.1051, 0.6882], ["La", 0.7969, 0.9857, 0.862], ["O", 0.1665, 0.6207, 0.6511], ["N", 0.6112, 0.7843, 0.7681], ["N", 0.5048, 0.2739, 0.9422], ["N", 0.8822, 0.869, 0.4472], ["O", 0.8876, 0.1365, 0.8127], ["La", 0.1865, 0.2984, 0.7051], ["La", 0.2832, 0.5487, 0.5022], ["O", 0.9662, 0.2896, 0.96], ["N", 0.1253, 0.6238, 0.4464], ["O", 0.43, 0.1684, 0.581], ["O", 0.9393, 0.4919, 0.4698], ["La", 0.5252, 0.2364, 0.69], ["O", 0.1237, 0.6084, 0.5481], ["O", 0.8657, 0.7724, 0.8974], ["O", 0.6995, 0.0421, 0.5662], ["N", 0.2359, 0.1746, 0.4743], ["O", 0.1286, 0.1335, 0.9862], ["La", 0.9587, 0.714, 0.5087], ["La", 0.7315, 0.4592, 0.5087], ["O", 0.7704, 0.4964, 0.9548], ["La", 0.5982, 0.5281, 0.7851], ["O", 0.3523, 0.7235, 0.7275], ["O", 0.885, 0.8763, 0.5432], ["N", 0.8302, 0.1681, 0.7056], ["La", 0.4941, 0.7759, 0.8323], ["La", 0.7925, 0.0197, 0.5021], ["Si", 0.1497, 0.0685, 0.5032], ["O", 0.5901, 0.7788, 0.5934], ["O", 0.8402, 0.8607, 0.8043], ["La", 0.0122, 0.7267, 0.6933], ["O", 0.0002, 0.9567, 0.9069], ["La", 0.4441, 0.1977, 0.5099], ["N", 0.4036, 0.7551, 0.531], ["La", 0.2127, 0.7604, 0.5954], ["La", 0.7512, 0.2839, 0.9259], ["O", 0.1357, 0.2317, 0.7736], ["La", 0.1541, 0.1302, 0.9019], ["La", 0.0105, 0.0298, 0.7579], ["O", 0.8325, 0.6717, 0.7531], ["O", 0.2783, 0.8253, 0.8552], ["Si", 0.2769, 0.9649, 0.8358], ["N", 0.6294, 0.0261, 0.6652], ["O", 0.2799, 0.9843, 0.9533], ["O", 0.0031, 0.5766, 0.8114], ["O", 0.9789, 0.3173, 0.6586], ["N", 0.338, 0.0745, 0.8674], ["N", 0.8764, 0.8739, 0.9804], ["N", 0.1762, 0.3338, 0.8745], ["La", 0.342, 0.2076, 0.7977], ["O", 0.3985, 0.5833, 0.8164], ["O", 0.7363, 0.6889, 0.4668], ["La", 0.5305, 0.7317, 0.456], ["O", 0.482, 0.8158, 0.9624], ["O", 0.6101, 0.3147, 0.5393], ["O", 0.144, 0.6356, 0.8807], ["O", 0.6138, 0.3679, 0.735], ["O", 0.2923, 0.4666, 0.7362], ["O", 0.2518, 0.5095, 0.9527], ["La", 0.8274, 0.9133, 0.6116], ["La", 0.6628, 0.6791, 0.9127], ["N", 0.6193, 0.1218, 0.4507], ["N", 0.4628, 0.9496, 0.4777], ["Si", 0.9148, 0.5525, 0.771], ["O", 0.0841, 0.7985, 0.7617], ["O", 0.4042, 0.6266, 0.6037], ["N", 0.2233, 0.9423, 0.523], ["O", 0.5012, 0.3386, 0.8217], ["O", 0.1312, 0.9968, 0.8277], ["O", 0.3633, 0.3591, 0.4411], ["Si", 0.9517, 0.8371, 0.9329], ["La", 0.2288, 0.6193, 0.7762], ["O", 0.3014, 0.7756, 0.461], ["La", 0.0087, 0.4836, 0.5991], ["La", 0.7577, 0.2382, 0.5942], ["La", 0.4693, 0.9204, 0.7302], ["O", 0.573, 0.5736, 0.5514], ["O", 0.3628, 0.9618, 0.7936], ["Si", 0.4934, 0.6912, 0.5679], ["Si", 0.7269, 0.0416, 0.7096], ["La", 0.4557, 0.3849, 0.5919], ["N", 0.6228, 0.0792, 0.7494], ["La", 0.0481, 0.4793, 0.9157], ["N", 0.6502, 0.4001, 0.6383], ["O", 0.4451, 0.6333, 0.9025], ["O", 0.8042, 0.263, 0.4698], ["O", 0.6712, 0.1493, 0.8735]]}, "structure_after_r2scan": {"lattice_angstrom": [[10.88, 0.0, 0.0], [0.0, 10.88, 0.0], [0.0, 0.0, 32.098]], "sites_fractional": [["Si", 0.9722, 0.9878, 0.4283], ["Si", 0.2644, 0.2437, 0.4257], ["Si", 0.0197, 0.5297, 0.4268], ["Si", 0.229, 0.7239, 0.4195], ["Si", 0.5148, 0.0149, 0.4318], ["Si", 0.7252, 0.2199, 0.4266], ["Si", 0.4634, 0.4669, 0.4207], ["Si", 0.7918, 0.7602, 0.4224], ["Si", 0.1182, 0.3658, 0.3857], ["Si", 0.3816, 0.1162, 0.3815], ["Si", 0.1231, 0.8831, 0.3844], ["Si", 0.3658, 0.6132, 0.377], ["Si", 0.6244, 0.3699, 0.3834], ["Si", 0.8664, 0.1192, 0.3809], ["Si", 0.622, 0.8661, 0.3855], ["Si", 0.8856, 0.6221, 0.3774], ["Si", 0.9948, 0.2463, 0.3406], ["Si", 0.2498, 0.999, 0.3399], ["Si", 0.0059, 0.7562, 0.3389], ["Si", 0.2385, 0.4881, 0.3387], ["Si", 0.5003, 0.2475, 0.3396], ["Si", 0.7435, 0.9932, 0.3402], ["Si", 0.498, 0.746, 0.3401], ["Si", 0.7482, 0.4975, 0.34], ["Si", 0.125, 0.125, 0.2966], ["Si", 0.375, 0.375, 0.2966], ["Si", 0.125, 0.625, 0.2966], ["Si", 0.375, 0.875, 0.2966], ["Si", 0.625, 0.125, 0.2966], ["Si", 0.875, 0.375, 0.2966], ["Si", 0.625, 0.625, 0.2966], ["Si", 0.875, 0.875, 0.2966], ["Si", 0.0, 0.0, 0.2542], ["Si", 0.25, 0.25, 0.2542], ["Si", 0.0, 0.5, 0.2542], ["Si", 0.25, 0.75, 0.2542], ["Si", 0.5, 0.0, 0.2542], ["Si", 0.75, 0.25, 0.2542], ["Si", 0.5, 0.5, 0.2542], ["Si", 0.75, 0.75, 0.2542], ["Si", 0.125, 0.375, 0.2118], ["Si", 0.375, 0.125, 0.2118], ["Si", 0.125, 0.875, 0.2118], ["Si", 0.375, 0.625, 0.2118], ["Si", 0.625, 0.375, 0.2118], ["Si", 0.875, 0.125, 0.2118], ["Si", 0.625, 0.875, 0.2118], ["Si", 0.875, 0.625, 0.2118], ["Si", 0.0, 0.25, 0.1695], ["Si", 0.25, 0.0, 0.1695], ["Si", 0.0, 0.75, 0.1695], ["Si", 0.25, 0.5, 0.1695], ["Si", 0.5, 0.25, 0.1695], ["Si", 0.75, 0.0, 0.1695], ["Si", 0.5, 0.75, 0.1695], ["Si", 0.75, 0.5, 0.1695], ["Si", 0.125, 0.125, 0.1271], ["Si", 0.375, 0.375, 0.1271], ["Si", 0.125, 0.625, 0.1271], ["Si", 0.375, 0.875, 0.1271], ["Si", 0.625, 0.125, 0.1271], ["Si", 0.875, 0.375, 0.1271], ["Si", 0.625, 0.625, 0.1271], ["Si", 0.875, 0.875, 0.1271], ["Si", 0.9986, 0.0034, 0.0861], ["Si", 0.2512, 0.2503, 0.0847], ["Si", 0.0019, 0.4997, 0.0843], ["Si", 0.2486, 0.7511, 0.0842], ["Si", 0.4967, 0.008, 0.0833], ["Si", 0.746, 0.2535, 0.083], ["Si", 0.4986, 0.5027, 0.0846], ["Si", 0.7479, 0.7549, 0.0861], ["Si", 0.1336, 0.3795, 0.0417], ["Si", 0.3798, 0.1405, 0.0383], ["Si", 0.1275, 0.8851, 0.0437], ["Si", 0.3729, 0.6261, 0.0413], ["Si", 0.6173, 0.3786, 0.0392], ["Si", 0.876, 0.1266, 0.0428], ["Si", 0.6322, 0.8892, 0.0436], ["Si", 0.8752, 0.63, 0.0449], ["Si", 0.0205, 0.235, 0.0028], ["Si", 0.2318, 0.0293, 0.9997], ["Si", 0.9813, 0.7766, 0.0054], ["Si", 0.2922, 0.4643, 0.9984], ["Si", 0.4588, 0.3063, 0.9914], ["Si", 0.7729, 0.9912, 0.9966], ["Si", 0.5174, 0.7502, 0.0053], ["Si", 0.7271, 0.5344, 0.0026], ["La", 0.6939, 0.6031, 0.6129], ["La", 0.6777, 0.2395, 0.797], ["O", 0.8645, 0.5947, 0.6516], ["N", 0.8112, 0.4343, 0.7786], ["La", 0.9952, 0.3386, 0.8242], ["La", 0.0188, 0.7712, 0.8389], ["O", 0.2896, 0.9306, 0.6233], ["O", 0.6079, 0.8891, 0.8837], ["N", 0.0014, 0.0698, 0.472], ["O", 0.5023, 0.5358, 0.4637], ["La", 0.4966, 0.0504, 0.9204], ["N", 0.8961, 0.1008, 0.6203], ["N", 0.0404, 0.7313, 0.9581], ["O", 0.31, 0.3811, 0.5299], ["O", 0.718, 0.0627, 0.9562], ["O", 0.9862, 0.5339, 0.7275], ["Si", 0.3311, 0.8743, 0.4961], ["N", 0.8838, 0.3457, 0.5521], ["O", 0.6206, 0.6408, 0.9926], ["Si", 0.7513, 0.8221, 0.7624], ["O", 0.019, 0.8582, 0.6233], ["N", 0.7978, 0.9136, 0.7202], ["O", 0.3311, 0.3552, 0.6553], ["O", 0.34, 0.1822, 0.7296], ["La", 0.014, 0.2966, 0.5], ["Si", 0.9286, 0.1701, 0.6675], ["O", 0.8416, 0.6008, 0.5584], ["La", 0.344, 0.5741, 0.6752], ["La", 0.3766, 0.4486, 0.875], ["La", 0.7966, 0.4103, 0.7], ["La", 0.1209, 0.0633, 0.6151], ["O", 0.1095, 0.1372, 0.5417], ["O", 0.6346, 0.6175, 0.8501], ["La", 0.4886, 0.9911, 0.6068], ["O", 0.8866, 0.3748, 0.8856], ["La", 0.2625, 0.7375, 0.9279], ["N", 0.0621, 0.1122, 0.6867], ["La", 0.7917, 0.9951, 0.8643], ["O", 0.1458, 0.6232, 0.6475], ["N", 0.599, 0.7901, 0.7698], ["N", 0.5008, 0.2758, 0.9417], ["N", 0.8751, 0.8736, 0.4436], ["O", 0.874, 0.1469, 0.8141], ["La", 0.1674, 0.3025, 0.7072], ["La", 0.2765, 0.5592, 0.5053], ["O", 0.9609, 0.2895, 0.9608], ["N", 0.1301, 0.6275, 0.4436], ["O", 0.4123, 0.1689, 0.5776], ["O", 0.9468, 0.4927, 0.4692], ["La", 0.5057, 0.2444, 0.6941], ["O", 0.11, 0.6111, 0.5469], ["O", 0.8573, 0.7693, 0.8987], ["O", 0.6752, 0.0486, 0.5648], ["N", 0.2309, 0.1704, 0.4697], ["O", 0.1255, 0.1338, 0.9861], ["La", 0.9514, 0.7217, 0.5096], ["La", 0.736, 0.4558, 0.5089], ["O", 0.7749, 0.5037, 0.9555], ["La", 0.594, 0.5457, 0.7846], ["O", 0.3465, 0.7319, 0.7201], ["O", 0.8509, 0.8753, 0.5409], ["N", 0.806, 0.1774, 0.7013], ["La", 0.4802, 0.7842, 0.8357], ["La", 0.7866, 0.0394, 0.505], ["Si", 0.1407, 0.0645, 0.4977], ["O", 0.5506, 0.7758, 0.6032], ["O", 0.8291, 0.8726, 0.8042], ["La", 0.9913, 0.7364, 0.6941], ["O", 0.9971, 0.9513, 0.9066], ["La", 0.4384, 0.2007, 0.5085], ["N", 0.3882, 0.7772, 0.5339], ["La", 0.1921, 0.7648, 0.5955], ["La", 0.7408, 0.2863, 0.9281], ["O", 0.1108, 0.2326, 0.7728], ["La", 0.1541, 0.1282, 0.9018], ["La", 0.9938, 0.0384, 0.7603], ["O", 0.8188, 0.6794, 0.7547], ["O", 0.2465, 0.81, 0.852], ["Si", 0.258, 0.952, 0.8349], ["N", 0.6127, 0.0298, 0.665], ["O", 0.2781, 0.9843, 0.9541], ["O", 0.0015, 0.5793, 0.8069], ["O", 0.9559, 0.3219, 0.6546], ["N", 0.3334, 0.0484, 0.8674], ["N", 0.8727, 0.8765, 0.981], ["N", 0.1962, 0.3071, 0.8628], ["La", 0.318, 0.2061, 0.8036], ["O", 0.3915, 0.5948, 0.8135], ["O", 0.7527, 0.675, 0.4634], ["La", 0.5563, 0.7378, 0.4786], ["O", 0.4773, 0.814, 0.9622], ["O", 0.5963, 0.3228, 0.537], ["O", 0.1165, 0.6251, 0.8831], ["O", 0.5971, 0.3901, 0.7324], ["O", 0.266, 0.4856, 0.7318], ["O", 0.241, 0.5088, 0.9528], ["La", 0.8087, 0.9192, 0.6136], ["La", 0.6498, 0.6873, 0.9143], ["N", 0.6214, 0.1196, 0.4472], ["N", 0.4534, 0.9594, 0.4774], ["Si", 0.9022, 0.5561, 0.7695], ["O", 0.0676, 0.8068, 0.7582], ["O", 0.377, 0.6068, 0.5937], ["N", 0.1924, 0.9223, 0.5085], ["O", 0.4839, 0.3393, 0.8215], ["O", 0.1172, 0.0001, 0.8273], ["O", 0.3662, 0.3583, 0.4374], ["Si", 0.9438, 0.8361, 0.9341], ["La", 0.2253, 0.6441, 0.7732], ["O", 0.3264, 0.764, 0.4573], ["La", 0.9921, 0.4921, 0.6014], ["La", 0.7391, 0.2425, 0.5962], ["La", 0.4591, 0.9218, 0.7312], ["O", 0.5716, 0.6161, 0.5429], ["O", 0.3398, 0.9422, 0.7918], ["Si", 0.4709, 0.699, 0.5689], ["Si", 0.7102, 0.0482, 0.7093], ["La", 0.4337, 0.3789, 0.5924], ["N", 0.6091, 0.0902, 0.749], ["La", 0.0142, 0.5012, 0.9269], ["N", 0.6295, 0.4119, 0.6334], ["O", 0.4305, 0.6466, 0.9001], ["O", 0.803, 0.2723, 0.4662], ["O", 0.6654, 0.1574, 0.874]]}, "definitions": "The barrier for holes is the channel's valence edge less the insulator's, and that for electrons is the insulator's conduction edge less the channel's. By our own rule, the glass's valence edge passes over one filled level for every 20 anions, which in oxides usually puts it 0.2 to 0.7 eV under the highest, and with nitrogen can put it further. Its conduction edge passes over up to as many empty levels that are spread over fewer than ten atoms.", "notes_on_the_results": {"why_null": "Most of this design's stacks have no gap, so charge can cross their interfaces and pin the line-up. The mean barriers are left null, as are those of each stack with no gap."}, "run_times": ["r²SCAN and HSE06 on the channel's crystal in our DFT code (8 atoms): 26 s on 16 vCPUs (Intel Xeon).", "melt, quench and vibrations of the glass with PET-MAD, 6 runs (98 atoms): 1,778 to 2,466 s each on 4 vCPUs (AMD EPYC).", "r²SCAN relaxation of the glass in our DFT code, 6 runs (98 atoms): 191 to 949 s each on 16 vCPUs (AMD EPYC, Intel Xeon).", "levels of the glass in our DFT code, once with HSE06 and twice with dielectric-dependent PBE0, 6 runs (98 atoms): 305 to 619 s each on 16 vCPUs (AMD EPYC, Intel Xeon).", "melt and quench of the insulator on the channel with PET-MAD, 10 runs (212 atoms): 501 to 1,401 s each on 16 vCPUs (AMD EPYC, Intel Xeon).", "r²SCAN relaxation of the stack in our DFT code, 10 runs (212 atoms): 204 to 372 s each on 16 vCPUs (AMD EPYC, Intel Xeon)."]}